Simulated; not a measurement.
{"formula": "La8As3P3N", "space_group": "R-3m", "property": "electric field gradients and quadrupole couplings", "method": {"name": "r²SCAN+rVV10", "program": "dft", "known_error": "In our tests on 74 crystals, none a known magnet or with a U, 83 quadrupole couplings lay typically 10% from the measured ones, but small ones can be far off, and in four salts with nearly degenerate d orbitals Fe's Mössbauer splittings were mostly 1.6 to 3 times too large."}, "notes": ["The gradients are for atoms at rest. Vzz is the tensor's principal value of largest size. A coupling is the size of eQVzz/h, for the isotope's tabulated quadrupole moment Q (Stone, IAEA, INDC(NDS)-0833, 2021). A site's number counts its element's sites in the structure's order.", "The gradients are those of the magnetic state, whose order, uneven filling of the orbitals or slight distortion can give a site a gradient or an asymmetry that the structure's symmetry forbids. Where it makes a site's atoms differ, the largest is given. An NQR line leaves out the hyperfine field of that order, which would split it.", "The remaining notes are on the crystal's structure and ground state.", "r²SCAN+rVV10 can give a metal moments that are too large, or that the real one lacks, and can choose the wrong order."], "caution": "Some of these results are doubtful; see the notes after them.", "values": {"sites": {"La1": {"Vzz_1e21_V_per_m2": 0.04}, "La2": {"Vzz_1e21_V_per_m2": 14.4, "asymmetry": 0.0, "isotope": "139La", "quadrupole_coupling_size_MHz": 71.9, "highest_NQR_line_MHz": 15.4}, "As": {"Vzz_1e21_V_per_m2": 2.14, "asymmetry": 0.25, "Vzz_axis": "at right angles to c", "isotope": "75As", "quadrupole_coupling_size_MHz": 16.1, "highest_NQR_line_MHz": 8.13}, "P": {"Vzz_1e21_V_per_m2": 0.65, "asymmetry": 0.21}, "N": {"Vzz_1e21_V_per_m2": -0.06, "asymmetry": 0.0, "isotope": "14N", "quadrupole_coupling_size_MHz": 0.029, "highest_NQR_line_MHz": 0.022}}}, "structure": {"cell": {"a": 8.471, "c": 20.937}, "sites": [["La", "6c", 0, 0, 0.2519], ["La", "18h", 0.1537, 0.8463, 0.0748], ["As", "9d", 0.5, 0, 0.5], ["P", "9e", 0.5, 0, 0], ["N", "3a", 0, 0, 0]], "relaxed_in": "r²SCAN+rVV10", "starting_structure": "a calculated one from the Alexandria database"}, "ground_state": {"method": "r²SCAN+rVV10", "program": "dft", "energy_above_hull_meV_per_atom": 70, "magnetic_order": "ferromagnetic", "kind_of_order_is_decided_in_this_method": false}, "notes_on_the_results": {"notes": ["By Löwdin's projections, As's p orbital along the axis of Vzz holds 1.33 electrons, and the two across it 1.31 each on average. These counts move charge from anions to cations, so they compare only between sites with like neighbours, and to about 0.03 electron. In our tests an imbalance of under 0.2 electron followed the gradient poorly.", "At La1, La2, P and N, a coarser mesh of k-points may change the gradient by up to a quarter, or by 0.04 × 10²¹ V/m² where it is small.", "At La1 the asymmetry comes out as 0.00, and 139La's coupling and highest NQR line as 0.181 and 0.039 MHz. Only Vzz is given as a value, and it shows only that the gradient is near zero, since in a metal so small a one may be mostly the k-mesh's noise.", "The remaining notes are on the crystal's structure and ground state.", "The magnetic order is undecided, since a rougher run with opposed spins, which are slight within the atomic spheres, ended near or below parallel spins and wasn't followed up."]}, "run_times": {"this_property": ["r²SCAN+rVV10 single point with electric field gradients, 2 runs (15 atoms, spin-polarised): 44 s (6×6×6 k-mesh) and 64 s (432 k-points) on 16 vCPUs (AMD EPYC).", "r²SCAN+rVV10 single point (15 atoms, 6×6×6 k-mesh, spin-polarised): 57 s on 16 vCPUs (AMD EPYC).", "Together these used 44 vCPU-minutes."]}}